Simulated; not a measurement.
{"formula": "Ra2SiPo2S2", "space_group": "P2_1/m", "property": "Bader charges", "method": {"name": "r²SCAN+rVV10, with Bader's analysis of the density", "program": "our DFT code", "known_error": "In our tests on over 100 crystals, our DFT code's and VASP's mean charges of an element differed by 0.01 e in the median, and by about 0.3 e at most, in perchlorates, where our DFT code's match a calculation with all the electrons."}, "notes": ["A Bader charge is not an oxidation state: in a salt it's usually smaller, and in an alloy it also counts how the atoms share the space.", "Our own script averages the atoms' charges, and gives any maximum of the density on a bond between two like atoms of a non-metal or metalloid to those atoms.", "The values leave out spin–orbit coupling.", "The remaining notes are on the crystal's structure and ground state.", "Nearly all the compounds of Po and Ra from which the hull is built are copies of like elements' compounds, so a missing competing phase is likelier than usual.", "Without spin–orbit coupling, the gap in r²SCAN+rVV10 of a compound of Pb, Bi or Po can be far wider than the real one, as it is in PbTe and Bi₂Te₃.", "With spin–orbit coupling a gap in r²SCAN+rVV10 is usually too narrow, so it needn't be nearer the real one than the gap without."], "structure": {"cell": {"a": 7.458, "b": 7.229, "c": 9.436, "beta": 108.44}, "sites": [["Ra", "2e", 0.2118, 0.25, 0.0552], ["Ra", "2e", 0.2077, 0.25, 0.5481], ["Si", "2e", 0.7982, 0.25, 0.7012], ["Po", "2e", 0.618, 0.25, 0.8994], ["Po", "2e", 0.6289, 0.25, 0.4123], ["S", "4f", 0.0198, 0.5146, 0.2507]], "relaxed_in": "r²SCAN+rVV10", "starting_structure": "a guess, made by putting other elements into another crystal's structure, with its cell estimated from like compounds, by learned potentials and a fit to DFT's volumes"}, "values": {"mean_charges_e": {"Ra": 1.49, "Si": 1.61, "Po": -0.85, "S": -1.44}, "mean_basin_volumes_Å3": {"Ra": 31.7, "Si": 12.0, "Po": 51.0, "S": 31.9}}, "ground_state": {"method": "r²SCAN+rVV10", "program": "our DFT code", "energy_above_hull_meV_per_atom": 2, "magnetic_order": "none"}, "run_times": {"this_property": ["Our DFT code, r²SCAN+rVV10 single point with Bader charges (14 atoms, 80 k-points): 25 s on 16 vCPUs (Intel Xeon)."]}}